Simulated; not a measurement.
{"formula": "ZnS", "space_group": "P3m1", "property": "Seebeck coefficient against doping and temperature", "of": {"carriers": "electrons"}, "method": {"name": "Boltzmann equation at a constant relaxation time, on r²SCAN's bands with spin–orbit coupling", "program": "The DFT code and BoltzTraP2 26.3.1", "known_error": "In our only tests with gaps over 1 eV in r²SCAN, on three oxides and TiCoSb, whose gaps reach 2.2 eV, it fell short of all 14 measured coefficients, typically by a third. Our checks add no k-points between the lines that a note describes, so a value can occasionally be off by several times what they show, above all where many bands cross near an edge, as in a supercell."}, "notes": ["Each mass is that of one parabolic band with as many electrons and the same conductivity or Seebeck coefficient.", "The values without an axis are for grains of all orientations side by side.", "While one sign of carrier conducts, the coefficient depends on how the relaxation time changes with energy, and not on its length. The second set of values has scattering in proportion to the density of states, which in doped crystals missed measurements by more, nearly always falling short, and sometimes had the wrong sign.", "The highest power factor is sought among the dopings of 10¹⁷ to 10²¹ per cm³ that give the coefficient the carriers' own sign, and leave the Fermi level within 0.5 eV of the gap.", "Doping only moves the Fermi level in the static crystal's bands, which is crude at 10²¹ per cm³. Phonon drag and polarons are left out, and whether the crystal can be so doped or so heated isn't calculated.", "The remaining notes are on the crystal's structure and ground state.", "The gap in r²SCAN is typically 20 to 30% too narrow, by our tests."], "values": {"net_doping_per_cm3": [1e+18, 1e+19, 1e+20, 1e+21], "seebeck_coefficient_microvolt_per_K": {"300 K": [-284, -113, -30, null], "600 K": [-376, -190, -59, null], "900 K": [-432, -240, -86, null]}, "seebeck_coefficient_with_scattering_by_density_of_states_microvolt_per_K": {"300 K": [-240, -77, -12, null], "600 K": [-324, -142, -27, null], "900 K": [-376, -186, -43, null]}, "seebeck_coefficient_by_axis_microvolt_per_K": {"a": {"300 K": [-288, -116, -31, null], "600 K": [-378, -190, -61, null], "900 K": [-433, -241, -89, null]}, "c": {"300 K": [-278, null, null, null], "600 K": [null, null, null, null], "900 K": [null, null, null, null]}}, "conductivity_over_relaxation_time_1e18_per_ohm_m_s": {"300 K": [0.13, 1.3, 10, null], "600 K": [0.12, 1.2, 10, null], "900 K": [0.12, 1.1, 9.7, null]}, "conductivity_over_relaxation_time_by_axis_1e18_per_ohm_m_s": {"a": {"300 K": [0.13, 1.3, 11, null], "600 K": [0.13, 1.2, 10, null], "900 K": [0.12, 1.2, 10, null]}, "c": {"300 K": [0.13, null, null, null], "600 K": [null, null, null, null], "900 K": [null, null, null, null]}}, "fermi_level_above_the_conduction_band_bottom_eV": {"300 K": [-0.02, 0.07, 0.34, null], "600 K": [-0.1, 0.05, 0.34, null], "900 K": [-0.2, 0.0, 0.32, null]}, "conductivity_mass_in_electron_masses": {"300 K": [0.21, 0.22, 0.27, null], "600 K": [0.23, 0.24, 0.28, null], "900 K": [0.24, 0.25, 0.29, null]}, "seebeck_mass_in_electron_masses": {"300 K": [0.19, 0.19, 0.21, null], "600 K": [0.2, 0.2, 0.22, null], "900 K": [0.21, 0.21, 0.22, null]}, "highest_power_factor_over_relaxation_time_1e10_W_per_m_K2_s": {"300 K": 1.6, "600 K": 4.7, "900 K": 8.3}, "doping_at_that_power_factor_per_cm3": {"300 K": 6e+18, "600 K": 3e+19, "900 K": 4e+19}, "seebeck_coefficient_at_that_power_factor_microvolt_per_K": {"300 K": -142, "600 K": -128, "900 K": -139}, "gap_of_these_bands_eV": 2.7}, "structure": {"cell": {"a": 3.81, "c": 43.599}, "sites": [["Zn", "1a", 0, 0, 0], ["Zn", "1a", 0, 0, 0.1429], ["Zn", "1a", 0, 0, 0.2859], ["Zn", "1a", 0, 0, 0.5001], ["Zn", "1a", 0, 0, 0.7143], ["Zn", "1b", "1/3", "2/3", 0.2144], ["Zn", "1b", "1/3", "2/3", 0.4286], ["Zn", "1b", "1/3", "2/3", 0.5716], ["Zn", "1b", "1/3", "2/3", 0.7857], ["Zn", "1b", "1/3", "2/3", 0.9287], ["Zn", "1c", "2/3", "1/3", 0.0715], ["Zn", "1c", "2/3", "1/3", 0.3573], ["Zn", "1c", "2/3", "1/3", 0.643], ["Zn", "1c", "2/3", "1/3", 0.8572], ["S", "1a", 0, 0, 0.0894], ["S", "1a", 0, 0, 0.2324], ["S", "1a", 0, 0, 0.4465], ["S", "1a", 0, 0, 0.6608], ["S", "1a", 0, 0, 0.9465], ["S", "1b", "1/3", "2/3", 0.1608], ["S", "1b", "1/3", "2/3", 0.3751], ["S", "1b", "1/3", "2/3", 0.5181], ["S", "1b", "1/3", "2/3", 0.7322], ["S", "1b", "1/3", "2/3", 0.8751], ["S", "1c", "2/3", "1/3", 0.0179], ["S", "1c", "2/3", "1/3", 0.3037], ["S", "1c", "2/3", "1/3", 0.5894], ["S", "1c", "2/3", "1/3", 0.8036]], "relaxed_in": "r²SCAN", "starting_structure": "a calculated one from the Materials Project"}, "ground_state": {"method": "r²SCAN", "program": "dft", "energy_above_hull_meV_per_atom": 0, "magnetic_order": "none"}, "notes_on_the_results": {"notes": ["The bands have a gap of 2.70 eV, against a gap of 2.72 eV without spin–orbit coupling.", "The sums count the calculated bands' states within 1.2 eV of the band edges, with BoltzTraP2's limit on the Fermi function's argument (fd._FD_XMAX) set to 60. For the second set, our script finds the mean squared velocity at each energy in bins of 0.005 meV, on up to eight randomly shifted k-meshes.", "BoltzTraP2 interpolated the bands from 243 k-points that symmetry leaves distinct, and misses further points near the edges by about 2 meV. The crystal's lattice planes lie up to 43.6 Å apart, so each k-point near a band edge was put on a line of 16 across the zone, at right angles to those planes. As a check, the sums were repeated with lines of half as many, and with a Fourier series that is smoother from one line to the next, each time with other random shifts. That changes the given tables of Seebeck coefficients and conductivities by 4% or less, with a coefficient's size taken as at least 86 μV/K and at most 500. Any that it changes by over 5%, or doesn't give, is null, as is an axis's coefficient wherever its conductivity is. So is any mass or power factor that rests on one, or itself changes by over 10%, or whose best doping isn't settled.", "A Seebeck coefficient is also null where the Fermi level would lie over 0.5 eV beyond the gap, which wasn't calculated."]}, "run_times": {"this_property": ["r²SCAN+SOC single point with band energies, 4 runs (28 atoms, 36 k-points): from 22 s (bands at 14 k-points) to 96 s (bands at 31 k-points) on 16 vCPUs, summing to 3.5 min.", "r²SCAN+SOC single point with band energies, 2 runs (28 atoms, 36 k-points): 5.8 min (bands at 102 k-points) and 8.2 min (bands at 101 k-points) on 16 vCPUs (Intel Xeon).", "BoltzTraP2, band interpolation and Boltzmann transport, 3 runs (28 atoms, 84 bands): from 2.2 min (127 irreducible k-points) to 16 min (243 irreducible k-points) on 4 vCPUs, summing to 24 min.", "Together these used 6.3 vCPU-hours."]}}